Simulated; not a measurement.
{"property": "capture of carriers at a defect's level", "host": "β-Ga₂O₃", "formula": "Ga2O3", "space_group": "C2/m", "defect": "Li on a site of Ga next to N on a site of O", "symbol": "Li_Ga–N_O", "level": "(-2/-3)", "lies_on": "site 2 of Ga's 2 kinds (6 O at a mean 2.00 Å in the crystal) and site 2 of O's 3 kinds (4 Ga at a mean 2.01 Å in the crystal)", "method": "Every value is calculated by DFT, and not measured, in our plane-wave PAW DFT code. Each is under its method's name: the screened hybrid HSE06; DD-r²SCAN, which is r²SCAN with a share of 1/ε∞ = 0.265 of unscreened exact exchange; the middle-range hybrid HISS; or plain r²SCAN, whose gap is too narrow. The cell has 170 sites, on r²SCAN's lattice, with one mean-value k-point and smooth cutoffs centred on 510 eV (HSE06 and HISS) and 540 eV (DD-r²SCAN and r²SCAN). Each charge's start came from a search of many sites, shapes and spins in r²SCAN and HSE06, on an earlier build. HSE06 relaxed those starts. To find two states that a downhill path joins, one charge's structure is then given the other charge and relaxed. Each method relaxed both states at those spins, and followed each along the line through the minima, with closed shells kept unpolarised. Lower electronic states were searched for at both minima's structures, and not at the other points. The points take a looser SCF tolerance than the default, which moved a test's energy by under 0.2 meV. Where the carrier leaves its orbital on the defect, the difference of the two curves is extended as a straight line. Levels have Kumagai and Oba's correction (Phys. Rev. B 89, 195205), and count from that method's own band edges. The ions beyond the cell are added, as a second vibration that a point charge displaces, to the relaxation energies, Huang–Rhys factors, light, barriers and cross-sections. Cross-sections follow Alkauskas, Yan and Van de Walle (Phys. Rev. B 90, 075202), on each method's anharmonic curves. All take HSE06's electron–phonon coupling with the bands within 26 meV of the edge, uncorrected for the cell's charge, and a point charge's Sommerfeld factor at HSE06's harmonic mean mass. That analysis is by our own code. There is no spin–orbit coupling, dispersion term, vibrational entropy or narrowing of the gap by vibrations.", "lab_check": {"result": "This kind missed most of the marks that were set before it was compared with measurements. Only its levels passed. The figures are HSE06's, mostly for Si, Ge and GaN, and no gate oxide or silicon nitride was checked.", "levels": "Passed in HSE06 and DD-r²SCAN, and missed in the other two. 55 of 57 were found, and missed by 0.13 eV on average (10% of the gap), and by up to 0.67. DD-r²SCAN's missed by 0.13, HISS's by 0.18 and r²SCAN's by 0.28. Differences within a host missed by 0.14 eV, which is 90% of their mean size, though those over 0.2 eV had the right sign in 93% of pairs. The only three in oxides (Ga₂O₃ and ZnO) were all about 0.4 eV too shallow (34 to 71% of their depth). HSE06's gaps of GaN and AlN are 8% too narrow, and the other hybrids' 5 to 16% too wide. Oxides' gaps may be further off.", "relaxation_energies": "Missed. 20 were too large by 0.17 eV on average (53% of the measured mean), as an offset and not a factor, and the other hybrids' were larger still. In GaN about 0.07 eV of that comes from how the measured ones are defined. Changes within a host were good to 28%, and those over 0.1 eV had the right sign in 96% of pairs. Ten phonon energies were 37% too low, largely as they leave out the ions beyond the cell.", "light": "Missed. All 16 energies were too low, by 0.45 eV on average (17%; DD-r²SCAN's missed by 12% and HISS's by 11%) and by up to 1.3 in ZnO, though changes over 0.2 eV within a host all had the right sign. Ten widths in GaN were within 11% on average, but their order was unreliable.", "cross_sections": "Missed badly. 30 of 44 got a value. The 16 that release under three times their relaxation energy were off by a median factor of 10, and by up to 10⁵. The other 14 were off by a median factor of about 6,000, and by up to 10¹⁰ or more, nearly all too low, as were all 7 at attractive centres.", "barriers": "Missed. The cross-sections' own had a value for only 11, which missed by 0.02 eV on average, or as much as their size. Of the 16 classical barriers on the curves, 8 were under 0.1 eV, and the rest were 0.12 to 2.3 eV. So a high barrier or a small cross-section here doesn't show that the real capture is slow."}, "known_error": "A random sample, of 69 levels of 25 defects, was repeated in HSE06 in a cell about twice as large, at one k-point. In gaps over 2 eV the levels moved by 0.3% of the gap on average, the relaxation energies by 1.5% of their mean and the barriers by 5% of theirs. In narrower gaps those were 1.3%, 7% and 27%, the last mostly in a few cases. Cross-sections typically moved under twofold, but at worst by over 10⁵ (in Ge). By the later, fuller set of those repeats, about one in nine distances between the minima, and one in seven Huang–Rhys factors, moved by 10% or more. Searching 26 crossings in all coordinates changed their barriers by about 20% of their mean, and lowered 5 by over 0.1 eV. In a small cell, VASP's HSE06 repeated 172 sums of the two relaxation energies to 0.3% of their mean in the wider gaps, and to 0.5% in the narrower. In one more it ended in another electronic state, and was 55% higher. A barrier that rests on an extended curve is rough. Searching 61 defects again, with three times the random moves, found a lower state at 7 of their 183 stable charges (4%).", "definitions": "Q is the mass-weighted distance along the straight line from the higher charge's minimum (x = 0) to the lower's (x = 1). A charge's relaxation energy is its energy at the other's structure above its own minimum. Its phonon energy is from the cell's curvature along Q about that minimum, and its Huang–Rhys factor counts the phonons in its relaxation. A barrier on the curves is the least classical energy at which the two states meet, with the carrier at its band's edge. Tunnelling or a crossing off the line can make a real activation energy far lower, and a repulsive centre's field adds to it. Marcus's is (released − λ)²/4λ, for the mean relaxation energy λ, where the two are within twofold. A capture is inverted if it releases more than the final charge's relaxation energy. Light's energies are vertical ones, between the level and that band's edge. They're given where they lie in the gap and both charges keep the carrier on the defect, and don't show that it glows. A width is at half height, for a Gaussian. It takes one vibration along the line for all those in the cell, and so is narrower than they would give wherever soft and stiff ones both take part. A cross-section is for direct capture by many phonons alone, into one final structure, and is the coefficient over √(3kT/m), with the density-of-states mass. It leaves out capture through excited or hydrogen-like states, other vibrations, Auger capture and light, so a real one can be far larger. The carrier is taken to be in its band, though many oxides trap holes by themselves. A host's atom between the sites, with an empty site beside it, has sometimes just swung aside by about 1 Å, with its bonds whole. A small v is a vacancy.", "notes_with_values_in_HSE06_unless_they_name_another_method": ["In this host HSE06 traps a hole with no defect, about 0.24 eV from its band's edge. So a defect binds one only by as much as its level is deeper than that.", "Some of these results are doubtful; see the notes after them."], "band_gap_eV": {"HSE06": 4.21, "DD-r²SCAN": 5.54, "HISS": 5.39, "r²SCAN": 3.02}, "level_above_valence_band_eV": {"HSE06": 3.71, "DD-r²SCAN": 4.59, "HISS": 4.47, "r²SCAN": 2.87}, "distance_between_the_minima_u½Å": {"HSE06": 2.22, "DD-r²SCAN": 2.21, "HISS": 2.23, "r²SCAN": 2.15}, "longest_move_of_an_atom_Å": {"HSE06": 0.24, "DD-r²SCAN": 0.24, "HISS": 0.25, "r²SCAN": 0.22}, "part_of_each_relaxation_energy_from_ions_beyond_the_cell_eV": 0.3, "states": [{"charge": -2, "net_spin_μB": 1, "structure_in_HSE06": "One Li lies on a 6-fold site of Ga, with 5 O at 1.92 to 2.32 Å. One N lies on a 4-fold site of O, with 3 Ga at 1.87 to 1.98 Å. Those two atoms are 2.52 Å apart.", "relaxation_energy_eV": {"HSE06": 1.21, "DD-r²SCAN": 1.27, "HISS": 1.31, "r²SCAN": 1.09}, "phonon_energy_meV": {"HSE06": 39, "DD-r²SCAN": 41, "HISS": 41, "r²SCAN": 38}, "Huang_Rhys_factor": {"HSE06": 27.0, "DD-r²SCAN": 28.0, "HISS": 28.0, "r²SCAN": 25.0}}, {"charge": -3, "net_spin_μB": 0, "structure_in_HSE06": "One Li lies on a 6-fold site of Ga, with 5 O at 2.01 to 2.32 Å and 1 N at 2.13 Å. One N lies on a 4-fold site of O, with 3 Ga at 1.80 to 1.89 Å and 1 Li at 2.13 Å. Those two atoms are 2.13 Å apart.", "relaxation_energy_eV": {"HSE06": 1.17, "DD-r²SCAN": 1.23, "HISS": 1.26, "r²SCAN": 1.08}, "phonon_energy_meV": {"HSE06": 40, "DD-r²SCAN": 41, "HISS": 42, "r²SCAN": 39}, "Huang_Rhys_factor": {"HSE06": 25.0, "DD-r²SCAN": 26.0, "HISS": 27.0, "r²SCAN": 24.0}}], "electron_capture": {"reaction": "Li_Ga–N_O(-2) + e⁻ → Li_Ga–N_O(-3)", "centre": "repulsive", "energy_released_eV": {"HSE06": 0.5, "DD-r²SCAN": 0.95, "HISS": 0.92, "r²SCAN": 0.15}, "barrier_on_the_curves_eV": {"DD-r²SCAN": 0.02, "HISS": 0.02}, "Marcus's_barrier_eV": {"HSE06": 0.1, "DD-r²SCAN": 0.02, "HISS": 0.03, "r²SCAN": 0.2}, "absorbed_light_that_frees_the_carrier_eV": {"HSE06": 1.71, "DD-r²SCAN": 2.22, "HISS": 2.23, "r²SCAN": 1.24}, "direct_multiphonon_cross_section_at_300_K_cm²": {"HSE06": 4.4e-20, "DD-r²SCAN": 1.1e-18, "HISS": 8.2e-19, "r²SCAN": 6.1e-22}, "its_range_among_the_hybrids_in_decades": 1.4, "in_HSE06": {"coupling_eV_per_u½Å": 0.017, "coupling_taken_at": "Li_Ga–N_O(-3)", "Sommerfeld_factor_at_300_K": 0.0013, "coefficient_at_300_K_cm³_per_s": 1e-12, "cross_section_cm²": {"150 K": 1.9e-21, "450 K": 2.2e-19}, "its_activation_energy_near_300_K_eV": 0.11}}, "hole_capture": {"reaction": "Li_Ga–N_O(-3) + h⁺ → Li_Ga–N_O(-2)", "centre": "attractive", "energy_released_eV": {"HSE06": 3.71, "DD-r²SCAN": 4.59, "HISS": 4.47, "r²SCAN": 2.87}, "barrier_rests_on_an_extended_curve_in": "HSE06, DD-r²SCAN and r²SCAN", "barrier_on_the_curves_eV": {"DD-r²SCAN": "over 2.5"}, "Marcus's_barrier_eV": {"HSE06": 1.33, "DD-r²SCAN": 2.23, "HISS": 1.97, "r²SCAN": 0.73}, "emitted_light_eV": {"HSE06": 2.5, "DD-r²SCAN": 3.32, "HISS": 3.16, "r²SCAN": 1.78}, "its_width_at_0_K_eV": {"HSE06": 0.57, "DD-r²SCAN": 0.59, "HISS": 0.6, "r²SCAN": 0.54}, "doubts_on_the_cross_section": "In HSE06 the capture releases over three times its relaxation energy, where one vibration gives far too little, and other routes usually take over. An attractive centre often captures much faster through its hydrogen-like states.", "direct_multiphonon_cross_section_at_300_K_cm²": {"HSE06": "under 1e-24", "DD-r²SCAN": "under 1e-24", "HISS": "under 1e-24", "r²SCAN": 1.3e-20}, "in_HSE06": {"coupling_eV_per_u½Å": 0.019, "coupling_taken_at": "Li_Ga–N_O(-2)", "Sommerfeld_factor_at_300_K": 84.0}}, "agreement_between_methods": {"the_level_lies": {"in the gap's upper half": "HSE06, DD-r²SCAN, HISS and r²SCAN"}, "the_lower_barrier_on_the_curves_is": {"the electron's": "HSE06, DD-r²SCAN, HISS and r²SCAN"}, "the_electron's_capture_is": {"not inverted": "HSE06, DD-r²SCAN, HISS and r²SCAN"}, "the_hole's_capture_is": {"inverted": "HSE06, DD-r²SCAN, HISS and r²SCAN"}, "range_of_λ_among_the_hybrids_as_percent_of_its_mean": 7}, "atoms_in_HSE06": {"orbital_that_takes_the_carrier": "By Löwdin's projections at x = 0.5 and one k-point, which can make like atoms differ, it has 77% on N1 (mostly p), and 1% on the half of the atoms that is furthest from the defect.", "bonds_and_near_distances_that_change_most_Å_from_-2_to_-3": ["Li1–N1 2.523 → 2.129", "O1–Li1 1.924 → 2.118", "Ga3–N1 1.981 → 1.892", "O6–Ga3 2.222 → 2.305", "O3–Li1 2.001 → 2.084", "Ga2–N1 1.946 → 1.872"], "columns": "atom | place at x = 0, in Å from the defect's middle | move to x = 1, in Å | moments at x = 0 and 1, in μB | Bader charges likewise", "nearest_atoms": ["Li1 | 0.10 -0.92 -0.86 | -0.05 0.13 0.19 | 0.01 0.00 | 0.90 0.90", "N1 | -0.10 0.92 0.86 | -0.01 -0.13 -0.10 | 0.78 0.00 | -1.18 -1.68", "Ga1 | -1.51 0.67 2.06 | 0.09 0.01 -0.08 | 0.04 0.00 | 1.91 1.86", "O1 | 0.50 -2.50 -1.88 | 0.01 0.02 0.02 | 0.00 0.00 | -1.37 -1.36", "Ga2 | 1.74 0.62 1.41 | -0.10 0.01 0.01 | 0.02 0.00 | 2.00 1.97", "Ga3 | 0.05 2.12 -0.70 | 0.00 -0.08 0.06 | 0.02 0.00 | 2.00 1.97", "O2 | -1.89 -0.84 -0.99 | -0.04 -0.03 -0.04 | 0.01 0.00 | -1.34 -1.34", "O3 | 0.51 0.75 -1.89 | 0.07 0.03 -0.05 | 0.01 0.00 | -1.36 -1.36", "O4 | 1.99 -0.87 0.12 | 0.05 -0.04 0.02 | 0.01 0.00 | -1.36 -1.36", "O5 | -0.12 -2.52 0.81 | 0.00 -0.03 0.02 | 0.00 0.00 | -1.35 -1.35", "O6 | -0.13 3.78 0.77 | 0.01 0.06 0.02 | 0.02 0.00 | -1.35 -1.35"]}, "curves_in_HSE06": {"columns": "x | Q in u½Å | the cell's energy in eV above its own minimum, of Li_Ga–N_O(-2) | of Li_Ga–N_O(-3). Brackets mark a point that the curve leaves out, as one charge's electrons are changing their state there or before it, and a dash one that wasn't obtained.", "points": ["-1.67 | -3.70 | 2.606 | (5.361)", "-1.23 | -2.73 | 1.403 | (3.933)", "-0.81 | -1.79 | 0.602 | 2.708", "-0.39 | -0.87 | 0.141 | 1.657", "0.00 | 0.00 | 0.000 | 0.878", "0.25 | 0.55 | 0.057 | 0.502", "0.50 | 1.11 | 0.228 | 0.228", "0.75 | 1.66 | 0.513 | 0.058", "1.00 | 2.22 | 0.912 | 0.000", "1.39 | 3.08 | 1.765 | 0.152", "1.77 | 3.92 | 2.844 | 0.624", "2.12 | 4.71 | (3.971) | 1.437", "2.46 | 5.46 | – | 2.655"]}, "repeats": {"HSE06_in_80_sites_at_one_k_point": {"level_above_valence_band_eV": 3.75, "distance_u½Å": 2.06, "relaxation_energies_eV": [1.2, 1.18], "barriers_eV": {"electron": 0.11, "hole": 1.77}, "sum_of_that_cell's_own_two_relaxation_energies_at_those_structures_eV": {"HSE06 in our DFT code": 1.62, "HSE06 in VASP 6.6.1, at 600 eV": 1.619}}}, "host_crystal": {"primitive_cell_Å": ["0.0000 3.0398 0.0000", "-1.3888 0.0000 5.6410", "6.1283 -1.5199 0.0022"], "supercell_matrix": [[-2, -2, -1], [-4, 1, 0], [1, -1, -2]], "nearest_image_Å": 12.6, "means_over_directions_in_r²SCAN": {"optical_permittivity": 3.78, "static_permittivity": 11.0, "mean_longitudinal_optical_phonon_meV": 80}, "masses_of_one_band_and_valley_in_HSE06": {"electron": {"density_of_states": 0.27, "harmonic_mean": 0.27}, "hole": {"density_of_states": 3.7, "harmonic_mean": 3.6}}}, "notes_on_the_results": {"notes_with_values_in_HSE06_unless_they_name_another_method": ["This Li_Ga–N_O(-2) lies 0.07 eV above the lowest that was found at that charge, which lies on site 2 of Ga's 2 kinds (6 O at a mean 2.00 Å in the crystal) and site 3 of O's 3 kinds (3 Ga at a mean 1.87 Å in the crystal). The level between the two charges' lowest states, which needs a change of site, is at 3.78 eV from the valence band's edge.", "In the search for starts this pair at -2 and -3 lay above its separated parts at every Fermi level, so there it isn't bound, and would last only while they can't move."]}, "run_times": ["HSE06 relaxation and search for lower electronic states in our DFT code, 4 runs (170 atoms): 23 to 36 s each on one H100.", "HSE06 in our DFT code: both charges' relaxations, the points of both curves, and the searches for lower electronic states, 2 runs (80 to 170 atoms): 85 to 217 s each on one H100.", "HSE06 relaxation of the perfect supercell, and band edges in the primitive cell, in our DFT code, 2 runs (80 to 170 atoms): 13 to 19 s each on one H200.", "HSE06 electron–phonon couplings with the band edges in our DFT code (170 atoms): 154 s on one H100.", "DD-r²SCAN in our DFT code: both charges' relaxations, the points of both curves, and the searches for lower electronic states (170 atoms): 279 s on one H100.", "DD-r²SCAN relaxation of the perfect supercell, and band edges in the primitive cell, in our DFT code (170 atoms): 17 s on one H200.", "HISS in our DFT code: both charges' relaxations, the points of both curves, and the searches for lower electronic states (170 atoms): 317 s on one H100.", "HISS relaxation of the perfect supercell, and band edges in the primitive cell, in our DFT code (170 atoms): 51 s on one H200.", "r²SCAN in our DFT code: both charges' relaxations, the points of both curves, and the searches for lower electronic states (170 atoms): 796 s on 32 vCPUs (Intel Xeon 6975P-C).", "r²SCAN relaxation of the perfect supercell, and band edges in the primitive cell, in our DFT code (170 atoms): 20 s on 32 vCPUs (AMD EPYC)."]}